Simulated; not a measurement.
{"material": "amorphous SiO₂/largely crystalline HfO₂ with an oxide layer of 50% Pa and 50% Ta, at 3.6×10¹⁴ cations/cm²", "family": "thinner and thicker dipole layers between amorphous silica and largely crystalline hafnia", "design": {"dopant": "Ta", "codopant": "Pa", "share": 50, "cations": 4}, "added_cations_1e14_per_cm2": {"Pa": 1.81, "Ta": 1.81}, "method": "Learned potentials made this structure. NEP89 quenched the two films, and PET-MAD relaxed them, and then, with every mass set to 25 u, melted the middle of the stack at 5000 K, held it at 3200 K for 4.5 ps, cooled it to 1400 K in 9 ps and then to 100 K, and relaxed it. r²SCAN at 500 eV (PAW, Γ point, dipole correction) then relaxed it for up to 12 steps, towards 0.12 eV/Å. Atoms tagged 0 stayed where the potentials put them, and those tagged 2 moved as one body. The undoped stacks' and crystalline oxides' values were calculated beforehand in the DFT code, with the same PAW files. A threshold shift is the vacuum step of a blank, which is the same stack with a layer of HfO₂, less this stack's. The blank's layer has as many cations as this one. What HSE06 adds to the blank is taken from a blank with eight. No cell was tested for whether bonds still join the silica to the hafnia.", "check_against_measurements": "At this dose the method failed its check. With La, Al and Y, mean shifts from the blank were 0.165 V off, where predicting no shift gives 0.166, though the three came out in the measured order. From the stack with no layer, which wasn't the check's zero, they were 0.05 V off. The measured values were interpolated or scaled from other doses, and the other elements and quantities are unchecked at this one. No measured shift was compared for Pa. Measured with Ta alone, in other stacks: about +0.1 V from a cap of unknown dose (Sato et al., VLSI Symposium 2008).", "limits": "There is no silicon channel, gate metal or fixed charge, and the layer was put at the interface by hand. The potentials have no explicit long-range electrostatics. PET-MAD's energies favour large dipoles more than r²SCAN's do, so it probably exaggerates differences between layers. The slab's free faces can set its gap. The melt's height is fixed by an assumed volume for each oxide, which the added thickness mostly repeats.", "note": "This is one small glass. Its step scatters from glass to glass by 0.6 to 1.2 V, depending on the layer, so only the mean of many is a prediction. A state's shares are as the DFT code divides it among the atoms, and another division would give other shares.", "zero_of_the_shifts": "The blank only adds HfO₂ to HfO₂, which should shift nothing, yet its vacuum step lies 0.21 ± 0.05 V from that of the stack with no layer, for an unknown cause. So the zero of these shifts is unsure by about that much, and those from the blank were mostly more negative than the measured ones.", "threshold_shift_of_all_cells_V": {"mean": -0.216, "standard_error": 0.064, "cells": 125, "mean_from_the_stack_with_no_layer": -0.003}, "r2SCAN": {"vacuum_step_hafnia_less_silica_eV": -1.51, "slab_gap_eV": 3.306, "highest_filled_state_shares": {"O": 0.96, "Si": 0.0, "Hf": 0.03, "Ta": 0.0, "Pa": 0.0}, "lowest_empty_state_shares": {"O": 0.13, "Si": 0.0, "Hf": 0.02, "Ta": 0.0, "Pa": 0.84}, "threshold_shift_V": 0.096, "largest_force_left_eV_per_angstrom": 0.097, "dopants": {"Pa": {"effective_coordination_number": 4.02, "oxygen_bond_angstrom": 2.071, "share_of_its_oxygens_on_Si": 0.11, "share_of_its_oxygens_on_Hf": 0.78}, "Ta": {"effective_coordination_number": 5.1, "oxygen_bond_angstrom": 1.947, "share_of_its_oxygens_on_Si": 0.27, "share_of_its_oxygens_on_Hf": 0.64}}, "Si_O_Si_bridges": 42, "oxygens_on_one_Si": 12, "O_O_bonds": 0}, "structure_from_the_learned_potentials": {"cell_angstrom": [10.5, 10.5, 28.0], "elements": "O O O O O Si Si Si Si O Si Si O O O O O O O O Si Si O O Si Si O O O O Si O O Si Si O O Si O O Si Si Si Si O Si O O O O O O Si Si O O O Si O O O O O Si O O O O O Si O O Hf O Hf Hf Hf Hf O O O O O O O O O O O Hf O O O O O O O O O O O O O O Hf Hf Hf O O O O O Hf Hf Hf O O O O O Hf Hf Hf Hf Hf Hf O Hf O Hf Hf O O O O O Hf Hf O O Hf O O O O O O O O Ta O O O O Pa Ta Pa O", "tags": "01101001111001001110010101100011110000111111101110000111000000000011100122111121112121122122212112121221121221212121121212212222112211112122211211111111111111", "positions_angstrom": [[1.5, 6.109, 8.528], [5.374, 5.547, 12.19], [0.906, 9.55, 11.316], [9.453, 1.032, 5.201], [8.703, 9.521, 11.498], [4.208, 8.184, 6.206], [9.647, 2.476, 5.996], [8.051, 10.178, 15.549], [2.012, 9.768, 10.118], [2.118, 0.893, 9.749], [6.777, 4.174, 9.329], [3.072, 6.487, 8.395], [7.533, 4.379, 7.898], [0.006, 3.401, 15.506], [8.498, 3.562, 5.583], [2.8, 2.696, 7.52], [5.203, 2.079, 11.203], [8.526, 4.184, 13.648], [5.8, 7.852, 11.195], [9.347, 2.106, 7.559], [7.524, 4.675, 6.311], [10.063, 8.575, 11.394], [7.769, 8.031, 7.64], [6.411, 5.689, 9.8], [6.704, 9.218, 7.67], [0.485, 7.435, 8.761], [7.909, 6.337, 12.023], [3.265, 4.152, 5.436], [8.193, 6.123, 5.927], [9.105, 8.671, 5.4], [6.445, 6.368, 11.311], [1.131, 0.026, 15.206], [9.144, 0.746, 9.722], [2.34, 1.099, 15.487], [9.963, 10.041, 5.713], [0.976, 9.902, 5.193], [5.645, 8.907, 6.485], [2.952, 1.328, 8.385], [6.664, 0.412, 10.082], [1.52, 8.593, 17.03], [5.137, 4.827, 13.59], [4.708, 8.259, 10.055], [8.065, 0.405, 10.922], [6.556, 2.696, 11.93], [10.022, 7.557, 10.078], [2.338, 2.895, 5.964], [2.418, 2.473, 14.732], [3.826, 6.888, 9.777], [3.55, 9.345, 10.476], [3.351, 7.867, 7.559], [0.69, 3.065, 5.832], [9.98, 10.101, 7.335], [4.397, 5.188, 6.074], [5.517, 1.502, 9.686], [5.694, 8.856, 8.912], [7.332, 3.612, 10.789], [5.934, 4.643, 5.871], [2.359, 10.478, 5.808], [3.961, 5.355, 7.642], [3.424, 9.337, 5.386], [2.252, 0.192, 7.44], [2.692, 1.472, 5.214], [4.458, 0.77, 8.649], [8.807, 7.499, 6.533], [10.143, 7.243, 7.396], [4.354, 6.725, 5.459], [6.312, 8.111, 17.246], [1.42, 8.752, 8.97], [5.827, 2.903, 8.889], [9.003, 0.622, 8.116], [7.481, 0.161, 7.687], [10.198, 7.643, 12.699], [3.962, 4.979, 22.378], [5.112, 3.228, 22.803], [5.541, 3.347, 17.373], [1.781, 4.41, 14.685], [0.164, 3.296, 17.62], [0.243, 10.301, 17.358], [10.362, 3.238, 22.807], [9.449, 7.5, 18.25], [9.3, 10.164, 18.794], [1.596, 10.251, 19.09], [2.67, 3.236, 22.754], [1.564, 6.647, 19.065], [5.432, 4.979, 20.989], [1.513, 3.299, 19.126], [7.118, 6.733, 19.296], [5.431, 8.481, 20.986], [10.358, 10.237, 22.802], [5.332, 9.936, 16.48], [7.916, 10.235, 22.752], [7.958, 8.485, 20.795], [5.433, 1.482, 20.984], [9.315, 9.282, 16.156], [2.667, 10.232, 22.749], [0.537, 4.997, 13.239], [3.232, 8.266, 13.041], [2.711, 1.488, 20.794], [4.208, 8.089, 15.892], [2.709, 8.486, 20.79], [7.34, 2.914, 16.476], [5.109, 10.231, 22.799], [5.107, 6.729, 22.802], [7.318, 0.233, 16.96], [2.764, 8.373, 18.697], [1.297, 10.238, 21.276], [3.271, 1.291, 18.678], [7.96, 4.984, 20.797], [10.358, 6.734, 22.803], [4.056, 9.877, 18.282], [7.915, 6.738, 22.752], [6.573, 5.301, 17.335], [6.55, 3.232, 21.277], [8.128, 1.349, 18.608], [1.3, 3.238, 21.278], [9.718, 1.53, 17.146], [4.019, 6.789, 18.26], [7.962, 1.487, 20.796], [6.752, 10.3, 19.258], [7.919, 3.235, 22.754], [2.866, 4.946, 18.558], [3.96, 8.48, 22.375], [9.21, 8.484, 22.38], [7.969, 4.908, 18.738], [6.546, 6.731, 21.278], [9.213, 4.984, 22.381], [2.666, 6.736, 22.745], [3.965, 1.481, 22.378], [9.184, 3.136, 19.007], [8.675, 2.79, 15.024], [6.548, 10.233, 21.277], [0.181, 8.486, 20.99], [4.024, 3.22, 18.838], [6.692, 3.221, 19.077], [4.843, 1.46, 17.192], [9.244, 6.513, 15.034], [9.214, 1.487, 22.381], [7.763, 8.591, 18.677], [0.183, 1.49, 20.99], [2.711, 4.981, 20.792], [1.295, 6.735, 21.274], [8.624, 0.872, 14.631], [1.584, 4.771, 16.958], [0.181, 4.985, 20.988], [1.581, 6.584, 15.17], [1.954, 1.416, 17.111], [9.489, 4.993, 17.423], [6.66, 9.577, 14.965], [3.631, 0.076, 15.322], [9.355, 5.889, 13.289], [5.661, 5.782, 14.851], [4.177, 4.8, 16.829], [3.569, 4.668, 13.882], [7.7, 1.498, 12.107], [2.396, 8.6, 14.609], [5.242, 6.523, 16.592], [0.079, 6.777, 16.753], [6.007, 3.386, 13.329]]}, "structure_after_r2SCAN": {"cell_angstrom": [10.5, 10.5, 28.0], "elements": "O O O O O Si Si Si Si O Si Si O O O O O O O O Si Si O O Si Si O O O O Si O O Si Si O O Si O O Si Si Si Si O Si O O O O O O Si Si O O O Si O O O O O Si O O O O O Si O O Hf O Hf Hf Hf Hf O O O O O O O O O O O Hf O O O O O O O O O O O O O O Hf Hf Hf O O O O O Hf Hf Hf O O O O O Hf Hf Hf Hf Hf Hf O Hf O Hf Hf O O O O O Hf Hf O O Hf O O O O O O O O Ta O O O O Pa Ta Pa O", "tags": "01101001111001001110010101100011110000111111101110000111000000000011100122111121112121122122212112121221121221212121121212212222112211112122211211111111111111", "positions_angstrom": [[1.5, 6.109, 8.528], [5.312, 5.302, 12.0], [0.951, 9.46, 11.362], [9.453, 1.032, 5.201], [8.753, 9.454, 11.503], [4.208, 8.184, 6.206], [9.647, 2.476, 5.996], [7.845, 9.66, 15.202], [2.015, 9.749, 10.126], [2.113, 0.873, 9.752], [6.737, 4.146, 9.271], [3.072, 6.487, 8.395], [7.533, 4.379, 7.898], [-0.269, 2.842, 15.081], [8.498, 3.562, 5.583], [2.8, 2.696, 7.52], [5.216, 2.038, 11.13], [8.424, 3.899, 13.202], [5.752, 7.773, 11.218], [9.347, 2.106, 7.559], [7.524, 4.675, 6.311], [10.102, 8.477, 11.428], [7.769, 8.031, 7.64], [6.349, 5.651, 9.72], [6.704, 9.218, 7.67], [0.489, 7.423, 8.759], [7.846, 6.25, 11.916], [3.265, 4.152, 5.436], [8.193, 6.123, 5.927], [9.105, 8.671, 5.4], [6.364, 6.274, 11.247], [0.941, -0.622, 14.803], [9.176, 0.705, 9.724], [2.136, 0.48, 15.064], [9.963, 10.041, 5.713], [0.976, 9.902, 5.193], [5.645, 8.907, 6.485], [2.952, 1.328, 8.385], [6.706, 0.393, 10.084], [1.365, 7.964, 16.619], [4.973, 4.539, 13.36], [4.701, 8.238, 10.063], [8.11, 0.33, 10.916], [6.573, 2.653, 11.828], [10.036, 7.505, 10.084], [2.338, 2.895, 5.964], [2.174, 1.874, 14.319], [3.815, 6.879, 9.773], [3.556, 9.336, 10.482], [3.351, 7.867, 7.559], [0.69, 3.065, 5.832], [9.98, 10.101, 7.335], [4.397, 5.188, 6.074], [5.551, 1.47, 9.633], [5.709, 8.845, 8.936], [7.342, 3.547, 10.686], [5.934, 4.643, 5.871], [2.359, 10.478, 5.808], [3.961, 5.355, 7.642], [3.424, 9.337, 5.386], [2.252, 0.192, 7.44], [2.692, 1.472, 5.214], [4.458, 0.77, 8.649], [8.807, 7.499, 6.533], [10.143, 7.243, 7.396], [4.354, 6.725, 5.459], [6.182, 7.557, 16.874], [1.407, 8.753, 8.972], [5.823, 2.862, 8.813], [9.003, 0.622, 8.116], [7.481, 0.161, 7.687], [10.294, 7.477, 12.692], [3.847, 4.297, 21.964], [4.997, 2.546, 22.389], [5.408, 2.724, 16.901], [1.629, 3.854, 14.302], [-0.004, 2.615, 17.192], [0.05, 9.617, 16.98], [10.246, 2.556, 22.393], [9.429, 6.989, 17.9], [9.164, 9.533, 18.466], [1.454, 9.569, 18.687], [2.554, 2.554, 22.339], [1.437, 5.989, 18.591], [5.317, 4.297, 20.575], [1.404, 2.584, 18.696], [7.036, 6.076, 18.876], [5.316, 7.799, 20.572], [10.243, 9.555, 22.388], [5.114, 9.383, 16.07], [7.801, 9.553, 22.338], [7.843, 7.803, 20.381], [5.318, 0.8, 20.57], [9.024, 8.714, 15.873], [2.552, 9.55, 22.335], [0.448, 4.603, 12.872], [3.153, 7.507, 12.754], [2.596, 0.806, 20.38], [3.915, 7.548, 15.759], [2.594, 7.804, 20.376], [7.19, 2.427, 15.909], [4.994, 9.549, 22.385], [4.991, 6.047, 22.387], [7.093, -0.223, 16.568], [2.677, 7.784, 18.245], [1.182, 9.556, 20.862], [3.092, 0.712, 18.262], [7.845, 4.302, 20.383], [10.242, 6.052, 22.389], [3.933, 9.318, 17.956], [7.8, 6.056, 22.338], [6.394, 4.67, 16.974], [6.435, 2.55, 20.863], [8.002, 0.69, 18.24], [1.185, 2.556, 20.864], [9.594, 0.856, 16.802], [3.929, 6.119, 18.05], [7.846, 0.805, 20.382], [6.63, 9.618, 18.85], [7.804, 2.553, 22.34], [2.757, 4.253, 18.161], [3.844, 7.798, 21.961], [9.095, 7.802, 21.966], [7.808, 4.219, 18.332], [6.431, 6.049, 20.864], [9.098, 4.302, 21.967], [2.55, 6.054, 22.331], [3.85, 0.799, 21.964], [9.054, 2.476, 18.612], [8.443, 2.276, 14.42], [6.433, 9.551, 20.863], [0.066, 7.804, 20.576], [3.93, 2.586, 18.448], [6.562, 2.511, 18.613], [4.614, 0.875, 16.714], [9.196, 5.994, 14.816], [9.098, 0.805, 21.967], [7.679, 7.944, 18.279], [0.068, 0.808, 20.576], [2.596, 4.299, 20.378], [1.18, 6.053, 20.86], [8.502, 0.307, 14.298], [1.447, 4.074, 16.551], [0.066, 4.303, 20.574], [1.5, 5.966, 14.882], [1.78, 0.786, 16.687], [9.403, 4.395, 17.162], [6.459, 9.056, 14.593], [3.43, -0.529, 14.864], [9.3, 5.553, 13.038], [5.444, 5.485, 14.596], [4.02, 4.19, 16.455], [3.43, 4.178, 13.543], [7.744, 1.471, 12.1], [2.156, 7.973, 14.191], [5.082, 6.017, 16.385], [0.064, 6.078, 16.54], [5.96, 3.182, 13.25]]}, "run_times": ["melt and quench of 2 cells with the learned potential PET-MAD, 64 runs (158 atoms): 1,996 to 6,061 s each on 4 vCPUs (AMD EPYC, Intel Xeon).", "r²SCAN relaxation, 128 runs (158 atoms): 222 to 3,724 s each on 16 vCPUs (AMD EPYC, Intel Xeon).", "HSE06 single point, 4 runs (158 atoms): 370 to 707 s each on 16 vCPUs (AMD EPYC, Intel Xeon)."]}